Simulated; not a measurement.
{"formula": "K3Ce2HfSe6", "space_group": "C2/m", "property": "relaxed structure and formation energy", "method": {"name": "r²SCAN+rVV10", "program": "dft", "known_error": "On compounds with a large volume per atom in our tests, it missed measured formation enthalpies by 0.06 eV per atom and volumes by 1.7% on average. Its competing phases and elements may have used any of our builds. Put on one zero, their energies agreed within 0.13 meV per atom in nine of ten, but about one magnetic run in fifty ended in another state."}, "notes": ["A learned potential took the relaxation's first steps, and DFT finished it. No distortion of lower symmetry was looked for, except any that an order of spins or orbitals brings, so the crystal may be unstable against one.", "The values with spin–orbit coupling rest on a further run, with no atom moved and the spins started along c. All the others leave it out.", "The hull is built from a list of measured and predicted phases of these elements, in the same method. Most of those were relaxed by a learned potential and then loosely by DFT, which in a few left the potential's cell as it was.", "In our tests the cohesive energies of 22 transition metals missed by 0.4 eV per atom on average, and a compound carries its elements' errors in proportion.", "The states at the Fermi level are averaged over about 0.1 eV.", "A label such as K1 counts that element's sites, in the structure's order.", "The formation energy is relative to bcc K, fcc Ce, hcp Hf and trigonal Se.", "Our list of phases has no other structure of this formula, so none was compared.", "r²SCAN leaves the 4f electron of trivalent Ce at the Fermi level, which can make an insulator a metal. A partly filled 4f shell has several states in r²SCAN, and a calculation can end in one that is up to 0.1 eV per atom above the lowest.", "r²SCAN+rVV10 can give a metal moments that are too large, or that the real one lacks, and can choose the wrong order.", "The moment on Ce is the spin alone, without the orbital moment, which opposes the spin and is usually larger."], "caution": "Some of these results are doubtful; see the notes after them.", "structure": {"cell": {"a": 7.277, "b": 12.605, "c": 7.949, "beta": 107.88}, "sites": [["K", "2a", 0, 0, 0], ["K", "4g", 0, 0.3276, 0], ["Ce", "4h", 0, 0.166, 0.5], ["Hf", "2d", 0, 0.5, 0.5], ["Se", "4i", 0.264, 0, 0.7108], ["Se", "8j", 0.2236, 0.3462, 0.7094]], "relaxed_in": "r²SCAN+rVV10", "before_relaxation": {"source": "a calculated one from the Alexandria database", "space_group": "C2/m", "cell": {"a": 7.288, "b": 12.624, "c": 8.096, "beta": 107.57}, "sites": [["K", "2a", 0, 0, 0], ["K", "4g", 0, 0.3294, 0], ["Ce", "4h", 0, 0.1662, 0.5], ["Hf", "2d", 0, 0.5, 0.5], ["Se", "4i", 0.2602, 0, 0.7066], ["Se", "8j", 0.2236, 0.3451, 0.7061]]}}, "values": {"formation_energy_eV_per_atom": -1.816, "energy_above_hull_meV_per_atom": 43, "cohesive_energy_eV_per_atom": 4.68, "band_gap_eV": 0.0, "states_at_fermi_level_per_eV_per_atom": 0.49, "unenhanced_sommerfeld_coefficient_mJ_per_K2_per_mol_of_atoms": 1.15, "density_g_per_cm3": 5.02, "volume_Å3_per_atom": 28.91, "magnetic_order": "antiferromagnetic", "kind_of_order_is_decided_in_this_method": false, "net_moment_μB_per_formula_unit": 0.0, "formation_energy_with_spin_orbit_eV_per_atom": -1.813, "band_gap_with_spin_orbit_eV": 0.0, "states_at_fermi_level_with_spin_orbit_per_eV_per_atom": 0.48, "dimensions_of_bonding": 3, "is_polar": false, "nearest_neighbours_Å": {"Hf–Se": 2.74, "Ce–Se": 2.98, "K–Se": 3.21}, "neighbours": {"K1": "6 Se (4 at 3.21 and 2 at 3.42 Å) [KSe₆ octahedron, angles 74 to 106°]", "K2": "6 Se (2 at 3.22, 2 at 3.24 and 2 at 3.37 Å) [KSe₆ octahedron, angles 74 to 102°]", "Ce": "6 Se (4 at 2.98 and 2 at 2.99 Å) [CeSe₆ octahedron, angles 81 to 94°]", "Hf": "6 Se at 2.74 Å [HfSe₆ octahedron]", "Se1": "1 Hf at 2.74 Å, 2 Ce at 2.98 Å and 3 K (2 at 3.24 and 1 at 3.42 Å)", "Se2": "1 Hf at 2.74 Å, 2 Ce at 2.98 and 2.99 Å and 3 K (1 at 3.21, 1 at 3.22 and 1 at 3.37 Å)"}, "lowest_mixture_of_other_formulas": [{"formula": "KCeSe2", "space_group": "R-3m", "share_of_atoms": 0.667, "formation_energy_eV_per_atom": -2.028, "structure_is_by_analogy": true}, {"formula": "K2HfSe3", "space_group": "C2/m", "share_of_atoms": 0.25, "formation_energy_eV_per_atom": -1.57, "structure_is_from": "OQMD"}, {"formula": "HfSe", "space_group": "P-6m2", "share_of_atoms": 0.083, "formation_energy_eV_per_atom": -1.375, "structure_is_by_analogy": true}], "energy_above_that_mixture_meV_per_atom": 43}, "notes_on_the_results": {"notes": ["Through its 6 Se, Ce shares edges with 3 Ce and 3 Hf. Through its 6 Se, Hf shares edges with 6 Ce. That count leaves out K.", "The magnetic order is undecided, since the lowest states are too close to rank with confidence.", "Its Fermi level lies about 0.3 eV above a gap of about 0.3 eV, with 2 electrons between them for every 24 atoms."]}, "run_times": {"relaxation_and_ground_state": ["The learned potential PET-MAD, first guess at the structure, which DFT may not use (12 atoms): 14 s on 4 vCPUs (AMD EPYC).", "r²SCAN+rVV10 single point (12 atoms, 30 k-points, spin-polarised): 6.8 min on 4 vCPUs (Intel Xeon).", "r²SCAN+rVV10 single point, 14 runs (spin-polarised): from 31 s (12 atoms, 180 k-points, light settings) to 12 min (24 atoms, 80 k-points, light settings) on 16 vCPUs, summing to 43 min.", "r²SCAN+rVV10 single point (24 atoms, 147 k-points, spin-polarised): 52 min on 32 vCPUs (Intel Xeon).", "r²SCAN+rVV10 relaxation, 3 runs (spin-polarised): from 7.1 min (12 atoms, 294 k-points, 4 steps) to 38 min (24 atoms, 147 k-points, 4 steps) on 16 vCPUs (Intel Xeon), summing to 56 min.", "r²SCAN+rVV10 relaxation (24 atoms, 147 k-points, spin-polarised, 4 steps): 2.2 h on 32 vCPUs (Intel Xeon).", "r²SCAN+rVV10 single point, 3 runs (light settings): from 6 s (12 atoms, 180 k-points) to 99 s (24 atoms, 90 k-points, spin-polarised) on 16 vCPUs, summing to 3.3 min.", "r²SCAN+rVV10 single point, with its SCF unconverged (24 atoms, 147 k-points, spin-polarised): 35 min on 16 vCPUs (Intel Xeon).", "r²SCAN+rVV10 single point with band energies, with its SCF unconverged, 2 runs (24 atoms, 147 k-points, bands at 120 k-points, spin-polarised): 9.2 to 13 min each on 16 vCPUs (AMD EPYC).", "r²SCAN+rVV10 single point with band energies (24 atoms, 147 k-points, bands at 120 k-points, spin-polarised): 40 min on 32 vCPUs (Intel Xeon).", "r²SCAN+rVV10 single point with density of states (24 atoms, 30 k-points, 240-point k-mesh for the density of states, spin-polarised): 21 min on 16 vCPUs (Intel Xeon).", "r²SCAN+rVV10+SOC single point with density of states (24 atoms, 30 k-points, 240-point k-mesh for the density of states): 52 min on 16 vCPUs (Intel Xeon).", "Together these used 181 vCPU-hours."]}}